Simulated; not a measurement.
{"formula": "Sr5Ca2Sn3N2", "space_group": "Cmmm", "property": "Mössbauer parameters", "of": {"nucleus": "119Sn"}, "method": {"name": "r²SCAN", "program": "dft", "known_error": "In our tests its isomer shifts missed 27 measured ones by 0.12 mm/s on average, and its splittings were typically a quarter off, and too large for tin(II)."}, "notes": ["The parameters are for atoms at rest. Velocities are for the γ ray of 23.87 keV. The splitting has the sign of eQVzz, for the excited level's tabulated quadrupole moment Q of −132 mb (Stone, IAEA, INDC(NDS)-0833, 2021). A site's number counts its element's sites in the structure's order.", "The isomer shift is against CaSnO₃ or SnO₂, from the density at the nucleus by a straight line that is fitted to the measured shifts of 27 sites. How well it ranks similar crystals hasn't been tested.", "Spin–orbit coupling is left out, which can move the gradients at and beside Sn. In our tests it moved some heavy elements' by next to nothing, and Bi's in Bi₂Se₃ by over half.", "Where the asymmetry is near 1, the signs and Vzz's axis say little."], "structure": {"cell": {"a": 5.156, "b": 25.812, "c": 5.016}, "sites": [["Sr", "2a", 0, 0, 0], ["Sr", "4i", 0, 0.1978, 0], ["Sr", "4i", 0, 0.4021, 0], ["Ca", "4j", 0, 0.0925, 0.5], ["Sn", "2c", 0.5, 0, 0.5], ["Sn", "4j", 0, 0.2889, 0.5], ["N", "4i", 0, 0.1029, 0]], "relaxed_in": "r²SCAN", "starting_structure": "a calculated one from the Open Quantum Materials Database"}, "values": {"sites": {"Sn1": {"isomer_shift_mm_per_s": 1.72, "quadrupole_splitting_mm_per_s": 0.53, "Vzz_1e21_V_per_m2": 5.53, "asymmetry": 0.97}, "Sn2": {"isomer_shift_mm_per_s": 2.1, "quadrupole_splitting_mm_per_s": 2.55, "Vzz_1e21_V_per_m2": -29.7, "asymmetry": 0.45, "Vzz_axis": "along c"}}, "mean_isomer_shift_mm_per_s": 1.98}, "ground_state": {"method": "r²SCAN", "program": "dft", "energy_above_hull_meV_per_atom": 27, "magnetic_order": "none"}, "notes_on_the_results": {"notes": ["At Sn1, a coarser mesh of k-points changes the quadrupole splitting by 0.03 mm/s.", "At Sn1 the asymmetry is so near 1 that the quadrupole splitting and Vzz have no sign.", "By Löwdin's projections, Sn1's valence shell holds 1.31 s and 3.39 p electrons, of which the p orbital along the axis of Vzz holds 1.13 electrons, and the two across it 1.13 each on average; Sn2's valence shell holds 1.40 s and 2.90 p electrons, of which the p orbital along the axis of Vzz holds 1.21 electrons, and the two across it 0.84 each on average. These counts move charge from anions to cations, so they compare only between sites with like neighbours, and to about 0.03 electron. In our tests such counts followed large changes of a gradient, but not always those of about 10%. In a few test crystals an s electron was worth about +3.6 mm/s of shift, and a p electron −0.4.", "The remaining notes are on the crystal's structure and ground state.", "Another structure of this formula, one from OQMD in space group Cmmm too but with its atoms arranged differently, lies 22 meV per atom below the crystal."]}, "run_times": {"this_property": ["r²SCAN single point with electric field gradients, 2 runs (12 atoms): 8 s (288 k-points) and 10 s (560 k-points) on 16 vCPUs (AMD EPYC).", "r²SCAN single point (12 atoms, 288 k-points): 35 s on 16 vCPUs (Intel Xeon).", "Together these used 14 vCPU-minutes."]}}